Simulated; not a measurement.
{"formula": "Rb3PrNd2S6", "space_group": "C2/m", "property": "band gap", "method": {"name": "HSE06, without phonons or spin–orbit coupling", "program": "our DFT code", "known_error": "In our tests on six semiconductors with 4f electrons in the core, HSE06's gap was narrower than the measured one, mostly an edge of absorption, by 0.35 eV on average and by up to 0.6."}, "notes": ["HSE06's band edges were sought on its k-mesh, at points where the ground state's bands lie at or near their edges, and where its own levels pointed to a narrower gap. So a place that symmetry doesn't fix is usually taken from those bands, and is only rough.", "Real 4f levels can lie within the gap, and absorb light below it.", "Coordinates of k are in the reciprocal axes of the conventional cell.", "The remaining notes are on the crystal's structure and ground state.", "Pr and Nd are calculated as trivalent, with their 4f electrons held in the core, so those moments and levels are left out. Their PAW files are pslibrary's, regenerated with an added f projector that was set by agreement with VASP."], "structure": {"cell": {"a": 7.283, "b": 12.617, "c": 8.009, "beta": 107.64}, "sites": [["Rb", "2a", 0, 0, 0], ["Rb", "4g", 0, 0.3335, 0], ["Pr", "2d", 0, 0.5, 0.5], ["Nd", "4h", 0, 0.1666, 0.5], ["S", "4i", 0.2316, 0, 0.7007], ["S", "8j", 0.2345, 0.3324, 0.7006]], "relaxed_in": "r²SCAN+rVV10", "starting_structure": "a calculated one from the Alexandria database"}, "values": {"band_gap_eV": 3.12, "gap_type": "indirect", "valence_top_at": "Γ", "conduction_bottom_at": "zone-boundary point k = (0.5, 0.5, −0.5)", "least_direct_gap_eV": 3.42, "least_direct_gap_at": "near k = (0.5, 0.39, −0.47)"}, "ground_state": {"method": "r²SCAN+rVV10", "program": "our DFT code", "energy_above_hull_meV_per_atom": 0, "band_gap_eV": 2.53, "magnetic_order_without_4f_moments": "none"}, "run_times": {"this_property": ["Our DFT code, HSE06 single point with band energies (12 atoms, 30 k-points, bands at 6 k-points): 3.3 min on 16 vCPUs (Intel Xeon)."]}}